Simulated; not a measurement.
{"formula": "Sr3CaAl8", "space_group": "R3m", "property": "Bader charges", "method": {"name": "r²SCAN, with Bader's analysis of the density", "program": "our DFT code", "known_error": "In our tests on over 100 crystals, our DFT code's and VASP's mean charges of an element differed by 0.01 e in the median, and by about 0.3 e at most, in perchlorates, where our DFT code's match a calculation with all the electrons."}, "notes": ["A Bader charge is not an oxidation state: in a salt it's usually smaller, and in an alloy it also counts how the atoms share the space.", "Our own script averages the atoms' charges, and gives any maximum of the density on a bond between two like atoms of a non-metal or metalloid to those atoms.", "Electrons between the atoms, as in an electride, count as an atom's unless the density has a maximum there."], "values": {"mean_charges_e": {"Sr": 1.2, "Ca": 1.29, "Al": -0.61}, "mean_basin_volumes_Å3": {"Sr": 19.4, "Ca": 15.2, "Al": 25.2}}, "structure": {"cell": {"a": 5.801, "c": 28.342}, "sites": [["Sr", "3a", 0, 0, 0], ["Sr", "3a", 0, 0, 0.1251], ["Sr", "3a", 0, 0, 0.5008], ["Ca", "3a", 0, 0, 0.6252], ["Al", "3a", 0, 0, 0.3128], ["Al", "3a", 0, 0, 0.8126], ["Al", "9b", 0.1666, 0.8334, 0.8971], ["Al", "9b", 0.1671, 0.8329, 0.395]], "relaxed_in": "r²SCAN", "starting_structure": "a calculated one from the Materials Project"}, "ground_state": {"method": "r²SCAN", "program": "our DFT code", "energy_above_hull_meV_per_atom": 19, "magnetic_order": "none"}, "run_times": {"this_property": ["Our DFT code, r²SCAN single point with Bader charges (12 atoms, 392 k-points): 25 s on 4 vCPUs (AMD EPYC)."]}}